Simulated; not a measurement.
{"formula": "LiYF4", "space_group": "I4_1/a", "property": "the optical frequencies, with the atoms that move in each", "method": {"name": "lattice dynamics at Γ, starting from the crystal as relaxed in rev-vdW-DF2", "program": "VASP 6.6.1", "run_in": "rev-vdW-DF2", "as_run": ["VASP calculated the vibrations at Γ from displacements in rev-vdW-DF2, for the relaxed crystal."], "in_general": "The harmonic frequencies at the zone centre of the primitive cell are calculated in the ground state's own method and magnetic order, for a metal or an insulator. They leave out the longitudinal shift, anharmonicity and the rest of the zone, so they can't show that a crystal is stable. Against 15 or more crystals' measurements, r²SCAN's and HSE06's highest frequency was typically 2 or 3% off, more if soft. Our DFT code gives the force constants, or VASP the forces on displaced atoms, from which our own scripts take them. The scripts impose the crystal's symmetry and the acoustic sum rule, and find the modes."}, "notes": ["VASP calculated the vibrations at Γ from displacements in rev-vdW-DF2, for the relaxed crystal."], "values": {"lowest_optical_vibration_at_Γ_in_cm⁻¹": 140, "highest_vibration_at_Γ_without_the_longitudinal_shift_in_cm⁻¹": 466}, "structure": {"origin_choice": 2, "cell": {"a": 5.185, "c": 10.765}, "sites": [["Li", "4a", 0, 0.25, 0.125], ["Y", "4b", 0, 0.25, 0.625], ["F", "16f", 0.1648, 0.0308, 0.794]], "relaxed_in": "rev-vdW-DF2", "starting_structure": "a measured one from the Crystallography Open Database"}, "notes_on_the_results": {"notes": ["Optical vibrations at Γ in cm⁻¹, each with the element that has the largest share of its kinetic energy: 140 (×2, 88% F), 148 (100% F), 151 (×2, 63% F), 174 (59% F), 194 (×2, 55% Y), 197 (83% F), 231 (100% F), 237 (50% Y), 243 (42% F), 249 (100% F), 283 (×2, 80% F), 312 (×2, 97% F), 318 (×2, 76% F), 319 (73% F), 352 (100% F), 353 (68% F), 363 (×2, 67% F), 363 (63% F), 369 (86% F), 421 (100% F), 427 (61% Li), 436 (100% F), 443 (×2, 88% Li), 466 (×2, 67% Li). In a polar crystal these are the transverse frequencies.", "Each element's frequency in cm⁻¹, if one of its atoms moved in every primitive cell, all in step, with the other atoms held, as a root mean square over sites and directions: Li 399, Y 208 and F 294. The root mean square of all the frequencies at Γ, with the three acoustic ones as zero, is 303 cm⁻¹."]}, "run_times": {"this_calculation": ["VASP, rev-vdW-DF2 forces in one displaced cell for Γ phonons, 14 runs (12 atoms, 75 k-points): 78 s to 2.9 min each on 16 vCPUs (AMD EPYC), summing to 29 min."]}}